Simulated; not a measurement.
{"formula": "CsTlRuBr6", "space_group": "P312", "property": "relaxed structure and formation energy", "method": {"name": "r²SCAN+rVV10", "program": "our DFT code"}, "notes": ["A learned potential took the relaxation's first steps, and DFT finished it. No distortion of lower symmetry was looked for, except any that an order of spins or orbitals brings, so the crystal may be unstable against one.", "The values with spin–orbit coupling rest on a further run, with no atom moved. All the others leave it out. In our tests on six compounds, our DFT code and VASP differed by 0.01 eV per atom on average in the coupling's effect on the formation energy.", "The hull is built from a list of measured and predicted phases of these elements, in the same method. Most of those were relaxed by a learned potential and then loosely by DFT, which in a few left the potential's cell as it was.", "In our tests the cohesive energies of 22 transition metals missed by 0.4 eV per atom on average, and a compound carries its elements' errors in proportion.", "Without spin–orbit coupling, which lowers free atoms of Tl, Pb, Bi and Po, the cohesive energy is too high.", "The formation energy is relative to bcc Cs, hcp Tl, hcp Ru and solid Br₂.", "Our list of phases has no other structure of this formula, so none was compared."], "caution": "Some of these results are doubtful; see the notes after them.", "structure": {"cell": {"a": 6.994, "c": 7.916}, "sites": [["Cs", "1a", 0, 0, 0], ["Tl", "1d", "1/3", "2/3", 0.5], ["Ru", "1f", "2/3", "1/3", 0.5], ["Br", "6l", 0.3776, 0.0392, 0.6829]], "relaxed_in": "r²SCAN+rVV10", "before_relaxation": {"source": "a calculated one from the Alexandria database", "space_group": "P312", "cell": {"a": 7.287, "c": 7.898}, "sites": [["Cs", "1a", 0, 0, 0], ["Tl", "1d", "1/3", "2/3", 0.5], ["Ru", "1f", "2/3", "1/3", 0.5], ["Br", "6l", 0.3868, 0.0488, 0.6829]]}}, "values": {"formation_energy_eV_per_atom": -0.844, "energy_above_hull_meV_per_atom": 103, "cohesive_energy_eV_per_atom": 2.92, "band_gap_eV": 0.76, "gap_is_direct": false, "least_direct_gap_eV": 0.85, "density_g_per_cm3": 4.54, "volume_Å3_per_atom": 37.26, "magnetic_order": "none", "formation_energy_with_spin_orbit_eV_per_atom": -0.833, "band_gap_with_spin_orbit_eV": 0.73, "least_direct_gap_with_spin_orbit_eV": 0.78, "dimensions_of_bonding": 3, "is_polar": false, "nearest_neighbours_Å": {"Ru–Br": 2.5, "Tl–Br": 2.86, "Cs–Br": 3.55}, "neighbours": {"Cs": "6 Br at 3.55 Å", "Tl": "6 Br at 2.86 Å [TlBr₆ octahedron, angles 76 to 97°]", "Ru": "6 Br at 2.50 Å [RuBr₆ octahedron]", "Br": "1 Ru at 2.50 Å, 1 Tl at 2.86 Å (Ru–Br–Tl 98°) and 1 Cs at 3.55 Å"}, "lowest_mixture_of_other_formulas": [{"formula": "Cs2RuBr6", "space_group": "Fm-3m", "share_of_atoms": 0.5, "formation_energy_eV_per_atom": -1.218, "structure_is_from": "Alexandria"}, {"formula": "Tl2RuBr6", "space_group": "P2_1/c", "share_of_atoms": 0.5, "formation_energy_eV_per_atom": -0.677, "structure_is_from": "Alexandria"}], "energy_above_that_mixture_meV_per_atom": 103}, "notes_on_the_results": {"notes": ["Through its 6 Br, Tl shares edges with 3 Ru. Through its 6 Br, Ru shares edges with 3 Tl. That count leaves out Cs.", "No moments survive from a start with parallel spins.", "The band gap is indirect, from M to Γ. The least direct gap lies at M.", "At its size, the gap in r²SCAN+rVV10 is typically 20 to 40% too narrow, by our tests, and can be under half the real one."], "on_the_method": {"known_error": "On compounds with a large volume per atom in our tests, it missed measured formation enthalpies by 0.06 eV per atom and volumes by 1.7% on average. Its competing phases and elements may have used any of our builds. Put on one zero, their energies agreed within 0.13 meV per atom in nine of ten, but about one magnetic run in fifty ended in another state."}}, "run_times": {"relaxation_and_ground_state": ["The learned potential PET-MAD, first guess at the structure, which DFT may not use (9 atoms): 16 s on 4 vCPUs (AMD EPYC).", "Our DFT code, r²SCAN+rVV10 single point, 3 runs (9 atoms): from 6 s (4×4×4 k-mesh) to 28 s (192 k-points) on 4 vCPUs, summing to 45 s.", "Our DFT code, r²SCAN+rVV10 relaxation, 2 runs (9 atoms): 6 s (150 k-points, 2 steps) and 10 s (4×4×4 k-mesh, 6 steps) on 16 vCPUs (Intel Xeon).", "Our DFT code, r²SCAN+rVV10 single point with band energies (9 atoms, 81 k-points, bands at 67 k-points): 14 s on 16 vCPUs (Intel Xeon).", "Our DFT code, r²SCAN+rVV10 single point with band energies (9 atoms, 81 k-points, bands at 30 k-points): 27 s on 4 vCPUs (Intel Xeon).", "Our DFT code, r²SCAN+rVV10+SOC single point with band energies (9 atoms, 4×4×4 k-mesh, bands at 9 k-points): 18 s on 16 vCPUs (Intel Xeon).", "Together these used 19 vCPU-minutes."]}}